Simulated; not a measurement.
{"formula": "ZrRh3B", "space_group": "Pm-3m", "property": "Seebeck coefficient against doping and temperature", "of": {"carriers": "electrons"}, "method": {"name": "Boltzmann equation at a constant relaxation time, on r²SCAN's bands with spin–orbit coupling", "program": "The DFT code and BoltzTraP2 26.3.1", "known_error": "In our tests on six undoped semimetals at 300 K, it had the wrong sign in four, and missed the measured coefficients by 9 to 177 μV/K. In later tests with the DFT code on ScAs and WSi₂, whose bands overlap by over 1 eV, it had the right signs, and missed their small coefficients by up to 7 μV/K. Our only test on a doped crystal whose bands overlap by over 0.1 eV in r²SCAN was Cu₃SbSe₄, which is really a semiconductor, and there it missed measured coefficients by up to 340 μV/K."}, "notes": ["BoltzTraP2 interpolated the bands from 215 k-points that symmetry leaves distinct, and misses further points near the edges by about 1 meV.", "Each mass is that of one parabolic band with as many electrons and the same conductivity or Seebeck coefficient. Those are of the electrons alone, and count the undoped crystal's own among them.", "While one sign of carrier conducts, the coefficient depends on how the relaxation time changes with energy, and not on its length. The second set of values has scattering in proportion to the density of states, which in doped crystals missed measurements by more, nearly always falling short, and sometimes had the wrong sign. Among undoped semimetals it had the measured sign in CoSi, NbP, NbAs, TaAs and ScAs, but on r²SCAN's bands not in Fe₂VAl.", "Doping only moves the Fermi level in the static crystal's bands, which is crude at 10²¹ per cm³. Phonon drag and polarons are left out, and whether the crystal can be so doped or so heated isn't calculated."], "caution": "Some of these results are doubtful; see the notes after them.", "structure": {"cell": {"a": 4.11}, "sites": [["Zr", "1a", 0, 0, 0], ["Rh", "3c", 0, 0.5, 0.5], ["B", "1b", 0.5, 0.5, 0.5]], "relaxed_in": "r²SCAN", "starting_structure": "a calculated one from the Materials Project"}, "values": {"net_doping_per_cm3": [1e+18, 1e+19, 1e+20, 1e+21], "seebeck_coefficient_microvolt_per_K": {"300 K": [-11, -11, -14, -22], "600 K": [-6, -8, -23, -47], "900 K": [5, 3, -18, -68]}, "seebeck_coefficient_with_scattering_by_density_of_states_microvolt_per_K": {"300 K": [2, 1, -1, 21], "600 K": [1, 1, 0, 32], "900 K": [-5, -4, -2, 32]}, "conductivity_over_relaxation_time_1e18_per_ohm_m_s": {"300 K": [18, 18, 20, 54], "600 K": [19, 19, 21, 52], "900 K": [23, 23, 24, 48]}, "undoped_seebeck_coefficient_microvolt_per_K": {"300 K": -11, "600 K": -5, "900 K": 6}, "undoped_seebeck_coefficient_with_scattering_by_density_of_states_microvolt_per_K": {"300 K": 2, "600 K": 1, "900 K": -5}, "undoped_conductivity_over_relaxation_time_1e18_per_ohm_m_s": {"300 K": 18, "600 K": 19, "900 K": 23}, "undoped_carriers_of_each_sign_per_cm3": {"300 K": 8.3e+19, "600 K": 1e+20, "900 K": 1.5e+20}, "fermi_level_above_the_conduction_band_bottom_eV": {"300 K": [0.15, 0.16, 0.23, 0.61], "600 K": [0.16, 0.16, 0.22, 0.58], "900 K": [0.19, 0.19, 0.23, 0.53]}, "conductivity_mass_in_electron_masses": {"300 K": [0.28, 0.28, 0.3, 0.52], "600 K": [0.3, 0.3, 0.32, 0.54], "900 K": [0.34, 0.34, 0.35, 0.6]}, "seebeck_mass_in_electron_masses": {"300 K": [0.39, 0.39, 0.38, 0.72], "600 K": [0.4, 0.4, 0.4, 0.8], "900 K": [0.43, 0.43, 0.44, 0.84]}, "highest_power_factor_over_relaxation_time_1e10_W_per_m_K2_s": {"300 K": 2.5, "600 K": 11, "900 K": 22}, "doping_at_that_power_factor_per_cm3": {"300 K": 1e+21, "600 K": 1e+21, "900 K": 1e+21}, "seebeck_coefficient_at_that_power_factor_microvolt_per_K": {"300 K": -22, "600 K": -47, "900 K": -68}, "overlap_of_these_bands_eV": 0.45}, "ground_state": {"method": "r²SCAN", "program": "dft", "energy_above_hull_meV_per_atom": 36, "magnetic_order": "none"}, "notes_on_the_results": {"notes": ["The undoped crystal's own electrons and holes change the coefficient by 10 μV/K or more up to 10²⁰ per cm³ at 300 K, up to 10²⁰ at 600 K and up to 10²⁰ at 900 K, and the second set's often at heavier doping and lower temperature too. Those values, of which some even have their sign reversed, hang on the overlap, and on giving electrons and holes the same relaxation time. r²SCAN can close a real gap. HSE06 gives these bands no gap.", "The bands have an overlap of 0.45 eV, against an overlap of 0.52 eV without spin–orbit coupling. A narrow gap or an overlap can change much with the method, and these results with it.", "Within 0.3 eV of their bottom, the conduction bands have minima at Γ (one valley, shared by 2 bands).", "If the real crystal has a gap, even HSE06 may leave it too narrow or closed, since the structure was relaxed without one, which can move the bonds that set it.", "The undoped values hang on the overlap, and the coefficient above all on the assumption that electrons and holes have the same relaxation time. At 300, 600 and 900 K the two sets disagree even in its sign, so the bands alone don't settle it.", "The highest power factor is sought among the dopings of 10¹⁷ to 10²¹ per cm³ that give the coefficient the carriers' own sign, and leave the Fermi level within 0.5 eV of the overlap. At 300, 600 and 900 K it is still rising at one of those limits. At 300, 600 and 900 K its coefficient is under 100 μV/K in size, so the carriers' own conduction of heat would leave a poor thermoelectric."]}, "run_times": {"this_property": ["r²SCAN+SOC single point with band energies (5 atoms, 686 k-points, bands at 35 k-points): 14 s on 4 vCPUs (AMD EPYC).", "r²SCAN+SOC single point with band energies, 2 runs (5 atoms, 686 k-points): 9 s (bands at 93 k-points) and 11 s (bands at 115 k-points) on 16 vCPUs (AMD EPYC).", "BoltzTraP2, band interpolation and Boltzmann transport (5 atoms, 9 bands, 215 irreducible k-points): 12 s on 4 vCPUs (AMD EPYC).", "BoltzTraP2, band interpolation and search for valleys (5 atoms, 9 bands, 215 irreducible k-points): 5 s on 4 vCPUs (AMD EPYC).", "Together these used 7.4 vCPU-minutes."]}}